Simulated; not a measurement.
{"formula": "Li2(OH)I", "space_group": "Pnma", "property": "point defect", "of": {"defect": "H vacancy"}, "method": {"name": "DD-RSH-CAM supercell at one k-point, with the atoms held where r²SCAN left them after a search in PBEsol, and corrected for its size", "program": "VASP 6.6.1, with our DFT code for the band gap and the permittivities, and pydefect 0.10.1 for the correction"}, "notes": ["Charges from +3 to −1 were calculated, in a supercell of 80 atoms whose images lie 12.3 Å apart. There, at one mean-value k-point, away from Γ, VASP relaxed eleven defect structures with PBEsol, and then, with r²SCAN, the best at each charge that the defect held. A relaxation stops, often at its first step in the second functional, once it is predicted to gain under 4 meV more in the first or 8 meV in the second, and that gain is counted. One that runs out of steps may have up to 50 meV left. The size correction (after Kumagai and Oba) uses a static permittivity of 4.3 to 5.0 by axis.", "The remaining notes are on the crystal's structure and ground state.", "The gap in r²SCAN is typically 20 to 30% too narrow, by our tests.", "With spin–orbit coupling a gap in r²SCAN is usually too narrow, so it needn't be nearer the real one than the gap without."], "caution": "Some of these results are doubtful; see the notes after them.", "structure": {"cell": {"a": 10.335, "b": 5.556, "c": 6.664}, "sites": [["Li", "8d", 0.1095, 0.0004, 0.061], ["O", "4c", 0.4804, 0.25, 0.4177], ["H", "4c", 0.4499, 0.25, 0.2804], ["I", "4c", 0.3258, 0.25, 0.9154]], "relaxed_in": "r²SCAN", "starting_structure": "a calculated one from the Materials Project"}, "values": {"stable_charges": null, "transition_levels": null}, "ground_state": {"method": "r²SCAN", "program": "our DFT code", "energy_above_hull_meV_per_atom": 0, "magnetic_order": "none"}, "notes_on_the_results": {"notes": ["VASP then ran DD-RSH-CAM on five of the defect's structures and on the perfect cell, with the atoms held. Those are the states that were stable in r²SCAN or might become so, and the hybrid hasn't tested any other charge. The valence-band top is the perfect cell's highest level, moved by r²SCAN's step from its k-point to the true top, and the gap of 7.3 eV is DD-RSH-CAM's by our DFT code. These values leave out spin–orbit coupling, which narrows the ground state's gap by 0.24 eV. DD-RSH-CAM's share of exact exchange falls from 100% at short range to 37% at long range, which is the inverse of the crystal's electronic permittivity, and is half way between at 0.4 Å.", "Its levels in DD-RSH-CAM aren't settled, since not every run finished soundly.", "Counting from the valence-band top, the study from r²SCAN's energies, in HSE06's gap of 5.4 eV, has (+1/0) at 1.38 eV; (0/−1) at 2.32 eV. That puts (+1/0) 4.07 eV and (0/−1) 3.13 eV below HSE06's conduction-band bottom.", "These further numbers aren't settled. By DD-RSH-CAM's own states, at +2, +1, 0 and −1, (+1/0) lies 2.26 eV above the valence-band top, and (0/−1) lies 3.50 eV below the conduction-band bottom.", "The remaining notes are on the crystal's structure and ground state.", "The competing phase LiI in space group P6_3mc has its ions in tetrahedra, and isn't the usual form, which is rock salt."], "on_the_method": {"known_error": "This sort of defect wasn't checked systematically, but donors' levels deeper than 0.1 eV were 0.4 eV from measured ones on average, and anion vacancies' 0.2 eV."}}, "run_times": {"this_property": ["Our DFT code, r²SCAN DFPT permittivity and Born charges with their ground state (20 atoms, 24 k-points, further k-points of its own for the field's response): 18 s on 16 vCPUs (AMD EPYC).", "Our DFT code, RPA@r²SCAN dielectric matrix at one q-point with its ground state (20 atoms, 2 k-points, 1,596 empty bands, 150 eV screening cutoff): 42 s on 16 vCPUs (AMD EPYC).", "Our DFT code, DD-RSH-CAM single point (20 atoms, 18 k-points): 42 s on 16 vCPUs (AMD EPYC).", "Our DFT code, DD-RSH-CAM's screened stand-in single point with band energies (20 atoms, 18 k-points, bands at 2 k-points): 80 s on 16 vCPUs (AMD EPYC).", "Our DFT code, r²SCAN single point (20 atoms, 24 k-points): 11 s on 4 vCPUs (AMD EPYC).", "Our DFT code, HSE06 single point with band energies (20 atoms, 18 k-points, bands at 2 k-points): 52 s on 16 vCPUs (AMD EPYC).", "Our DFT code, r²SCAN single point with band energies (20 atoms, 64 k-points, bands at 4 k-points): 17 s on 4 vCPUs (AMD EPYC).", "Our DFT code, r²SCAN DFPT Γ-point phonons, permittivity and Born charges with their ground state (20 atoms, 24 k-points, further k-points of its own for the field's response): 28 s on 16 vCPUs (AMD EPYC).", "pydefect, finite-size charge corrections, 15 runs: 2 to 3 s each on 4 vCPUs, summing to 35 s.", "Its runs, timed or not, include those on the perfect crystal, and the semilocal search for the defect's structures."]}}